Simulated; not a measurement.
{"formula": "FeCoNiPt", "space_group": "Pmmm", "property": "magnetic ground state among collinear orders", "method": {"name": "r²SCAN", "program": "dft", "known_error": "On metals of V to Ni other than oxides and halides in our tests, it told rightly whether a magnet has a net moment or is an antiferromagnet in 82 of 96, made strong magnets' net moments 14% too large on average, and gave moments to 13 of 22 that have no magnetic order. Its competing phases and elements may have used any of our builds. Put on one zero, their energies agreed within 0.13 meV per atom in nine of ten, but about one magnetic run in fifty ended in another state."}, "notes": ["The moments are spins alone, and a site's is that within a sphere whose radius is about 0.4 of its atom's shortest bond.", "The values with spin–orbit coupling rest on a further run, with no atom moved and the spins started along c. All the others leave it out.", "Moments that are too large can reverse the polarisation's sign, as they do in iron.", "r²SCAN puts the magnetic metals Cr, Fe and Co too low in energy beside many of their compounds, so one that has been made can seem unstable, most of all where that element is among its competing phases.", "In our tests r²SCAN made most magnetic metals' net moments too large, a few by over half. A weak moment can be several times too large, and even a large one may not be real."], "caution": "Some of these results are doubtful; see the notes after them.", "structure": {"cell": {"a": 3.609, "b": 3.665, "c": 3.723}, "sites": [["Fe", "1a", 0, 0, 0], ["Co", "1f", 0.5, 0.5, 0], ["Ni", "1d", 0.5, 0, 0.5], ["Pt", "1g", 0, 0.5, 0.5]], "relaxed_in": "r²SCAN", "starting_structure": "a calculated one from the Alexandria database"}, "values": {"magnetic_order": "ferromagnetic", "kind_of_order_is_decided_in_this_method": true, "net_moment_μB_per_formula_unit": 6.03, "magnetisation_T": 1.43, "site_moments_μB": {"Fe": 3.21, "Co": 2.0, "Ni": 0.8, "Pt": 0.37}, "spin_polarisation_at_fermi_level_percent": -37, "with_spin_orbit": {"sizes_of_spin_moments_μB": {"Fe": 3.21, "Co": 2.0, "Ni": 0.79, "Pt": 0.36}, "net_spin_moment_μB_per_formula_unit": 6.02}, "without_it_on_the_same_k_points": {"sizes_of_spin_moments_μB": {"Fe": 3.21, "Co": 2.0, "Ni": 0.8, "Pt": 0.37}, "net_spin_moment_μB_per_formula_unit": 6.04}, "list_of_orders": [{"order": "parallel spins", "energy_meV_per_magnetic_atom": 0}, {"order": "spins opposed in none of the Co–Fe pairs at 2.57 Å, none of the Fe–Fe pairs at 3.61 Å and all at 3.72 Å", "energy_meV_per_magnetic_atom": 113}, {"order": "spins opposed in half of the Co–Fe pairs at 2.57 Å, none of the Fe–Fe pairs at 3.61 Å and none at 3.72 Å", "energy_meV_per_magnetic_atom": 167}, {"order": "spins opposed in all of the Co–Fe pairs at 2.57 Å, none of the Fe–Fe pairs at 3.61 Å and all at 3.72 Å", "energy_meV_per_magnetic_atom": 228}, {"order": "Co opposed to Fe (spins opposed in all of the Co–Fe pairs at 2.57 Å, none of the Fe–Fe pairs at 3.61 Å and none at 3.72 Å) (1.6 μB on Co)", "energy_meV_per_magnetic_atom": 285}]}, "measured": ["Measured on Fe0.25Co0.25Ni0.25Pt0.25 (alloy, Fm-3m): saturation moment per atom 1.456 μB (50 K, isothermal magnetization curve).", "Measured on Fe0.25Co0.25Ni0.25Pt0.25 (alloy, Fm-3m): saturation moment per atom 1.464 μB (magnetization isotherm at 50 K).", "Measured on FeCoNiPt (alloy, Fm-3m): saturation moment per atom 1.452 μB (50 K, isothermal magnetization)."], "ground_state": {"method": "r²SCAN", "program": "dft", "energy_above_hull_meV_per_atom": 5}, "notes_on_the_results": {"notes": ["By their coarse meshes of k-points, the list's energies can be several meV off.", "The polarisation is averaged over about 0.1 eV, and is negative since it favours the minority spin.", "This is the lowest state found from 12 collinear starts. The list's distances and energies, per Fe or Co or Ni atom, are from rougher runs with fewer k-points, on the structure relaxed from parallel spins. With the two compared states relaxed and with the full k-points, the best other state lies 106 meV per Fe or Co or Ni atom higher. The list leaves out further states, from +178 up."]}}